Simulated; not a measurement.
{"film": "amorphous Ga₂O₃", "defect": "two H in an oxygen vacancy", "method": "Plane-wave PAW DFT in VASP 6.6.1, with the potentials In_d, Ga_d_GW, Zn, O and H, at 450 eV, in a periodic amorphous cell of about 72 metal atoms, made self-consistent at the one k-point (¼, ¼, ¼). Each run begins with a rough one in PBEsol, which in a charged cell gives a BRMIX warning, as it starts from neutral atoms. Every run is a single point at a structure that r²SCAN relaxed in our DFT code, in a cell that a learned potential had quenched. A defect's structure is a minimum from a search about one site. It needn't be the lowest there, nor its charge the stable one. The cell has one defect for about 100 O, and a uniform background cancels any charge. Its O are matched to the perfect film's by the least movement, which also names any vacant site, and a distance from the defect is from the nearest of that site and its H. r²SCAN and LAK are meta-GGAs, and HSE06 is a screened hybrid. A shift is a core electron's binding energy, as XPS sees it, less its element's mean in the perfect cell. An initial-state shift has no hole, and is that of the depth of r²SCAN's 1s level, for the metals too. A shift with the hole comes from the cost in total energy of taking an electron from one atom's O 1s, In 3d, Ga 2p or Zn 2p shell and out of the cell, while the valence electrons relax, without spin, and the atoms and the other core electrons are held. That cost less the 1s level's depth is set against its mean over eight O, or two atoms of that metal, drawn at random from the perfect cell, and the difference is added to the initial-state shift. A defect's cell is aligned with the perfect one on the levels of the half of the atoms that lie furthest from the defect. The atoms described are any hydroxyl's O, the nearest metal to any H on metal and, where electrons are trapped, the nearby metal or pair of metals whose spheres gain most s electrons in r²SCAN. Beside an H, those must also match the metals that hold the electrons in our DFT code. If that leaves no O or no metal, the most changed one is added, which is that within 4 Å whose 1s level the defect moves most, up or down. In, Ga and Zn count as bonded to O within 2.65, 2.35 and 2.5 Å, and to H within 2.45, 2.2 and 2.25, and H to O within 1.3.", "film's_making": "The film is modelled by 8 cubic, periodic and stoichiometric cells of 180 atoms, with no surface and no hydrogen of their own. A learned potential cooled each from a melt, at 10 K/ps from 1,900 to 700 K, at no pressure. r²SCAN relaxed the cells to zero pressure, though a cube keeps a shear stress of about 1 GPa, and aged them: it put a vacancy (neutral, and +2) or a proton at each O, or a hydride beside each metal atom, relaxed, undid that and relaxed again, and kept any form that was over 0.04 eV lower with no O–O or metal–metal bond. A wider search can still find lower ones. A sputtered or ALD film isn't made so, and its structure may differ.", "known_errors": "An initial-state shift can have the wrong sign beside a defect: in our first 450 or so defects, r²SCAN's hole added 0.4 to 1.0 eV at a hydroxyl, and took 0.3 to 1.0 eV from a metal with trapped electrons, 0.2 ± 0.1 from a hydride's metal and 0.1 ± 0.2 from an O beside a vacancy. Beside a charged defect that was alone, with no free carriers, the shifts would be roughly 0.2 eV higher for each positive charge and lower for each negative one, which can be 100% of them, and that isn't added. The few drawn atoms leave the zero of the shifts with a hole unsure by about 0.04 eV, or 8% of a shift of 0.5 eV. In five defects' cells, a cutoff of 600 eV or four k-points moved r²SCAN's shifts by at most 0.01 eV, or 2% of their mean size. Between gases, such shifts were within about 5% of those of PySCF with all electrons, though each metal had only two or three gases. No larger cell was tried, and no second code has repeated a film.", "lab_check": "Against hydroxyls' measured O 1s shifts in eight crystalline hydroxides and oxyhydroxides, r²SCAN's were 14% (0.16 eV) off on average, mostly too small, which passes our bar of 25%. LAK's and HSE06's were 12% off. In amorphous InGaZnO₄, ZnGa₂O₄ and ZnAl₂O₄, seven separations of O 1s from a metal's line, less the same in that metal's own oxide, were 92% (0.23 eV) off in r²SCAN, which misses that bar, though the sources themselves scatter by 0.1 to 0.3 eV. The shifts of metal–metal bonds in GaSe and InSe had the right sign and were 33% too small, but are too few for a test. No shift at a vacancy or a hydride was checked.", "series": "XPS shifts: pairs of H in oxygen vacancies in amorphous Ga₂O₃", "cell": {"name": "cell 8, site 156", "atoms_with_no_defect": "Ga72 O108", "side_Å": 12.96, "film's_density_g/cm³": 5.26}, "charge": "+2", "hydrogen_is": "one H on metal and a hydroxyl", "metals_about_the_vacant_site_in_the_perfect_film": "Ga3", "atoms_within_4_Å_of_the_defect_or_described_below,_by_their_numbers_in_this_cell,_xyz_in_Å": "the vacant site: 0.20 -0.25 0.11; H 179: 0.00 0.00 0.00; H 180: -0.88 -2.31 -3.19; O 84: -0.87 -1.88 -4.07; Ga 56: -1.33 0.84 -0.30; O 172: -0.07 -2.49 -1.55; Ga 20: 0.76 -1.28 2.05; Ga 50: -0.74 -0.02 -3.84; O 150: 1.98 0.05 1.74; Ga 61: 0.15 -2.95 -5.31; Ga 14: 1.35 -1.27 -1.81; O 165: 0.34 -4.32 -3.93; O 95: -2.36 -0.72 -0.70; O 170: -0.56 -2.44 1.26; O 91: 0.68 0.23 -2.58; Ga 8: 0.87 -4.08 -2.12; Ga 1: -1.50 -2.32 -0.36; O 110: 0.55 2.70 0.20; O 151: -1.86 1.64 1.26; O 158: 2.67 -1.40 -0.57; Ga 68: 1.81 1.89 1.27; O 137: -3.77 -2.38 -2.42; O 135: -1.70 2.20 -1.48; O 97: 2.21 -2.75 -2.73; Ga 39: 3.47 -0.23 0.61; Ga 58: -1.45 0.79 2.90; O 79: -2.42 0.63 -3.97; O 98: 0.11 2.03 2.75; O 169: -2.50 -3.83 -0.59; O 159: -3.20 -3.00 -5.61; O 161: -0.24 -0.67 3.51; Ga 71: -4.12 -3.16 -4.05; O 163: 3.23 1.54 0.04; O 162: -0.55 -1.58 6.32; O 122: -0.22 -5.47 -1.52; O 124: 1.98 -2.59 -5.43; O 140: -3.62 -4.71 -3.13; Ga 18: -0.78 3.26 1.50; O 108: 1.74 -2.78 2.33; O 173: -2.66 -0.68 2.65; O 103: 0.35 0.87 -4.97; Ga 10: -2.45 -1.58 6.31; Ga 9: -4.11 -0.86 -1.46", "atoms": [{"line": "O 1s of atom 84", "is": "a hydroxyl's O", "neighbours_(and_how_many_O_each_metal_has)": "Ga at 1.88 Å (4 O), Ga at 1.93 Å (5 O); H at 0.979 Å", "from_the_defect_Å": 0.98, "in_the_perfect_film": "Ga at 1.83 Å (4 O), Ga at 1.90 Å (5 O), Ga at 2.04 Å (5 O)", "moved_from_there_Å": 0.64, "initial-state_shift_in_r²SCAN_eV": 1.27, "of_which_the_change_from_the_perfect_film_eV": 1.26, "shift_with_the_hole_eV": {"r²SCAN": 1.87, "LAK": 1.99, "HSE06": 1.92}}, {"line": "Ga 2p of atom 56", "is": "the nearest metal to an H on metal", "neighbours": "O at 1.83, 1.84 and 1.92 Å; H at 1.60 Å; nearest metal Ga at 3.06 Å", "from_the_defect_Å": 1.6, "in_the_perfect_film": "O at 1.81, 1.84, 1.90 and 1.90 Å; nearest metal Ga at 3.07 Å", "moved_from_there_Å": 0.04, "initial-state_shift_in_r²SCAN_eV": -0.15, "of_which_the_change_from_the_perfect_film_eV": -0.21, "shift_with_the_hole_eV": {"r²SCAN": -0.34, "LAK": -0.35, "HSE06": -0.37}}], "other_atoms_within_4_Å": {"columns": "the atom (and its neighbours), its distance from the defect in Å, its initial-state shift in r²SCAN, and the change in that from the perfect film, in eV", "rows": ["O 172 (Ga3) 1.84 0.64 0.35", "Ga 20 (4 O, was 5 O) 2.27 0.47 0.48", "Ga 50 (4 O) 2.38 0.37 0.43", "O 150 (Ga3) 2.43 0.51 0.68", "Ga 61 (5 O) 2.44 0.28 0.38", "Ga 14 (4 O) 2.46 0.63 0.42", "O 165 (Ga3) 2.47 -0.31 0.23", "O 95 (Ga3) 2.56 0.46 -0.13", "O 170 (Ga3) 2.59 0.80 0.50", "O 91 (Ga3) 2.68 0.69 0.24", "Ga 8 (5 O) 2.71 0.44 0.45", "Ga 1 (4 O) 2.72 0.35 0.13", "O 110 (Ga3) 2.76 0.48 0.01", "O 151 (Ga3) 2.78 -0.54 -0.12", "O 158 (Ga3) 2.81 0.32 0.02", "Ga 68 (5 O) 2.91 0.02 0.14", "O 137 (Ga3) 2.99 -0.14 -0.05", "O 135 (Ga3) 3.15 -0.33 -0.17", "O 97 (Ga4, was Ga3) 3.15 0.32 0.81", "Ga 39 (4 O) 3.31 0.18 0.07", "Ga 58 (5 O) 3.34 -0.01 0.03", "O 79 (Ga3) 3.40 -0.02 0.26", "O 98 (Ga4) 3.42 -0.07 0.04", "O 169 (Ga3) 3.42 0.16 -0.07", "O 159 (Ga3) 3.43 0.59 0.46", "O 161 (Ga3) 3.45 0.57 0.30", "Ga 71 (4 O) 3.46 0.22 0.11", "O 163 (Ga3) 3.52 0.07 0.10", "O 162 (Ga3) 3.54 0.76 0.99", "O 122 (Ga3) 3.63 0.40 -0.03", "O 124 (Ga3) 3.64 0.07 0.19", "O 140 (Ga3) 3.64 0.02 -0.02", "Ga 18 (5 O) 3.67 -0.07 -0.11", "O 108 (Ga3) 3.71 0.00 0.37", "O 173 (Ga3) 3.81 -0.22 -0.08", "O 103 (Ga3) 3.85 -0.05 0.25", "Ga 10 (4 O, was 5 O) 3.86 0.46 0.35", "Ga 9 (5 O) 3.94 -0.16 -0.29"]}, "initial-state_shifts_in_r²SCAN_of_the_cell's_106_O_other_than_a_hydroxyl's": {"mean_change_from_the_perfect_film_of_the_25_within_4_Å_eV": 0.21, "greatest_eV": {"here": 0.8, "at_the_same_sites_in_the_perfect_film": 0.71}, "number_over_+0.8_eV": {"here": 0, "at_the_same_sites_in_the_perfect_film": 0}}, "rough_addition_to_the_shifts_beside_the_defect_if_it_were_alone,_with_no_background_or_free_carriers,_as_a_point_charge_in_the_film's_calculated_static_permittivity_eV": 0.47, "mean_seconds_for_one_hole_on_16_vCPUs,_with_the_last_two_starting_from_r²SCAN's_orbitals": {"the start in PBEsol": 204, "r²SCAN": 287, "LAK": 311, "HSE06": 2244}, "run_times": ["r²SCAN ground state, with core levels and field gradients, in VASP, 2 runs (180 to 181 atoms): 331 to 736 s each on 16 vCPUs (AMD EPYC).", "single points with a core hole in r²SCAN, then LAK, then HSE06, in VASP, 2 runs (181 atoms): 2,731 to 3,362 s each on 16 vCPUs (AMD EPYC).", "LAK ground state, with core levels and field gradients, in VASP (181 atoms): 850 s on 16 vCPUs (AMD EPYC).", "HSE06 ground state, with core levels and field gradients, in VASP (181 atoms): 2,574 s on 16 vCPUs (AMD EPYC)."]}